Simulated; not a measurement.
{"formula": "HfZrRh2", "space_group": "Amm2", "property": "orbital make-up of the electronic states", "method": {"name": "r²SCAN, with Löwdin's projections of the states", "program": "our DFT code", "known_error": "In our tests on 61 crystals, our DFT code and VASP agreed within 0.05 eV on a centre and 1 point on a share nine times in ten, but another choice of orbitals often changes a share by 10 to 60% of itself, and typically moves a centre by 0.1 eV, or by 0.3 for an early metal's d and 0.7 for a metal's p."}, "notes": ["Our DFT code projects the states on free atoms' orbitals, made orthogonal by Löwdin's method, and our own script averages over energy, so counts and shares are approximate.", "A shell's centre is the mean energy of the middle 80% of its filled states, over all its element's atoms, and its marks are the means around their 10% and 90% points. Its count includes its share of the bonds, so a formally empty shell has one too.", "Energies are from the Fermi level, and states are counted down to −12 eV, or −17 for Hf 5d and Zr 4d. A shell may have gaps between its marks, so its centre is a mean and needn't be a level. Weight in a distant band can pull a mark far out, and the centre too.", "Densities of states are of both spins, and are converged to about 5%, except beside narrow peaks and in dips. Those at the Fermi level are averaged over about 0.1 eV, so beside a steep edge they take in its tail.", "The rest of the states lies in shells that aren't named, such as most elements' outer s, or in no orbital, as between the atoms. Most metals' empty p shells aren't projected on, so their neighbours' counts and shares take in part of that weight.", "These states are calculated without spin–orbit coupling, which would split Hf 5d."], "caution": "The crystal's structure or ground state is in some doubt; see the notes after the results.", "values": {"filled_shells": {"Hf 5d": {"electrons_per_atom": 2.8, "centre_eV": -2.67, "lower_mark_eV": -4.6, "upper_mark_eV": -0.4}, "Zr 4d": {"electrons_per_atom": 2.9, "centre_eV": -2.64, "lower_mark_eV": -4.6, "upper_mark_eV": -0.4}, "Rh 4d": {"electrons_per_atom": 8.3, "centre_eV": -3.0, "lower_mark_eV": -4.4, "upper_mark_eV": -1.6}}, "states_at_the_fermi_level_per_eV_per_atom": 0.62, "mean_states_per_eV_per_atom_in_ranges_from_the_fermi_level": {"−1.5 to 0 eV": 0.58, "−0.3 to 0 eV": 0.65, "0 to 0.3 eV": 0.62, "0 to 1.5 eV": 0.7}, "shares_at_the_fermi_level_percent": {"Zr 4d": 31, "Hf 5d": 28, "Rh 4d": 20, "the rest": 21}, "states_at_the_fermi_level_per_eV_per_atom_of_its_element": {"Hf 5d": 0.68, "Zr 4d": 0.76, "Rh 4d": 0.25}}, "structure": {"cell": {"a": 4.462, "b": 3.177, "c": 10.025}, "sites": [["Hf", "2a", 0, 0, 0], ["Zr", "2b", 0.5, 0, 0.2815], ["Rh", "2a", 0, 0, 0.7324], ["Rh", "2b", 0.5, 0, 0.5463]], "relaxed_in": "r²SCAN", "starting_structure": "a calculated one from the Open Quantum Materials Database"}, "ground_state": {"method": "r²SCAN", "program": "our DFT code", "energy_above_hull_meV_per_atom": 54, "magnetic_order": "none"}, "notes_on_the_results": {"notes": ["Within 1.5 eV of the Fermi level the density of states, per eV and atom and averaged over about 0.1 eV, is highest (1.15) at +1.15 eV. Within 1.5 eV of the Fermi level it is lowest (0.31) at +0.80 eV.", "The remaining notes are on the crystal's structure and ground state.", "The crystal lies 54 meV per atom above another structure of this formula, one from OQMD in space group Cmcm."]}, "run_times": {"this_property": ["Our DFT code, r²SCAN single point with density of states (4 atoms, 1,152 k-points, 7,260-point k-mesh for the density of states): 34 s on 16 vCPUs (AMD EPYC)."]}}